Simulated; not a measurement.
{"title": "A matched pair for the selective deposition of GeSn: SnCl₄, with no inhibitor, on Cl-terminated Si and on SiO₂", "precursor": "SnCl₄ [tin tetrachloride]", "series": ["Selective deposition: SnCl₄ [tin tetrachloride], with no inhibitor, on two surfaces. The first is each member in turn, and the second is amorphous SiO₂ with 4.1 OH per nm²", "Selective deposition: each precursor, with no inhibitor, on two surfaces. The first is Si(100)-(2×1), with one Cl on each dimer atom, and the second is amorphous SiO₂ with 4.1 OH per nm²"], "method": "Plane-wave PAW DFT, on periodic slabs. Learned potentials quenched any glass and proposed the poses and paths, and r²SCAN+rVV10 refined the lowest, so it gives the structures, bond lengths and charges. The other functionals' energies are single points on those structures, with hybrids only where the slab has a gap. A lower pose or path may exist, and only a few sorts of first reaction were searched.", "known_errors": "Such calculations failed our test of whether they predict a measured selectivity. A kinetic rule, which we fixed beforehand, turned their energies into a call of growth on one surface, on the other, or with no selectivity. It was right for 22 of 50 published cases (44%), where always saying “no selectivity” is right for 25. Of the 25 selective cases it got 6 and had 3 backwards, and it called 9 of the other 25 selective. Where all the functionals agreed it was right for 19 of 38. On 24 further cases it got 11, as does that same guess. This tests the slabs, the energies and that rule together, and says nothing of any one energy's accuracy. The simpler comparisons of rates that are given here weren't tested themselves, and neither they nor the methods' agreement should be read as a forecast of whether or where a film grows. Each surface is one small, ideal patch, which is taken to stay as it is. A rate is that of the most reactive site that was found, however scarce, so a face with few such sites can seem as reactive as one with many. Steps, grain boundaries, dirt, later reactions, the precursor's decomposition in the gas and the growth of nuclei are left out, so a ratio of first steps' rates isn't a film's selectivity. This method's transition states missed our check against measurements: r²SCAN+rVV10 put 18 of 19, mostly of small molecules on silicon and metals, lower against the gas than experiments do, and was off by 0.38 eV on average (76% of their mean size, or 3.7 decades in a rate at 250 °C), and rev-vdW-DF2 by 0.30 eV (59%). A second check judged r²SCAN+rVV10's mean errors by pass marks that we fixed beforehand. Its measurements are mostly of small molecules, and its desorptions mostly of weakly bound ones, near 200 K. The 55 free-energy barriers to desorption from metals were 22% off, mostly too high, which passes, but is no better than guessing one value for all (rev-vdW-DF2 was 30% off, mostly too low, and misses). Without Au and Ag r²SCAN+rVV10's error is 32%, which would miss. The 31 on bare oxides and graphite were 18% off, which passes (rev-vdW-DF2 was 29% off, and misses). The 20 prefactors of desorption were 1.5 decades off, mostly too high, which only just passes, but is no better than guessing one value for all. The 16 free-energy barriers to a first reaction on metals were 26% off, mostly too low, which misses (rev-vdW-DF2 was 26% off, mostly too low, and misses). The 14 free-energy barriers to a layer's decomposition on metals were 51% off, mostly too high, which misses, and is no better than guessing one value for all (rev-vdW-DF2 was 50% off, and misses). The worst was four times too high, in a perfect layer that left its fragments no free site, and 3 more layers gave no value. The 10 chances that a precursor reacts at a collision were 4.2 decades off, too high in 8, which misses, and is no better than guessing one value for all (rev-vdW-DF2 was 4.0 decades off, too high in 8, and misses). About half of those references are our estimates from the dose that saturates a face, whereas the calculation is for its best site. The 12 chances that H₂ or CH₄ reacts at a collision with a metal were 1.6 decades off, too high in 12, which passes (rev-vdW-DF2 was 1.0 decades off, too high in 10, and passes). The 43 full layers' densities were 27% off, which misses. On metals the outcome was right for 42 of 43 molecules that react on heating, and 18 of 27 that leave whole, which misses. Another 5 of its slowest cases hadn't ended. No rate was checked for a precursor of Mo, Ru or Hf, on a native oxide, or for any precursor on a layer. The SiO₂ slab isn't in its lowest form. The values here count from the slab as it was prepared, unless they say otherwise.", "definitions": "Energies are electronic ones, in eV, with no zero-point term. A binding energy, a top and a reaction energy count from the surface and the molecule apart, and are negative where they lie lower. A reaction's top is its highest saddle, or what stands in for one, and its products may lie higher still. Its barrier is that top above the whole molecule's bound state, as it's given. No barrier was searched between that state and the gas or a path's start, so the desorption barrier is taken as the binding's size. A reaction's values are those of the site where its path was followed, and its product may lie lower at another. A table of the fastest reaction's rates takes each method's own fastest at each temperature. A star marks what is bound to the surface, and ·H a molecule or ligand that has taken up a hydrogen.", "rates": {"about": "Rates are by transition-state theory, from each named method's energies on r²SCAN+rVV10's structures, with a value for each temperature. The spread is the range of the methods' logarithms. rev-vdW-DF2 and optB88-vdW are close kin, so their agreement shows little. Gases are ideal, with their translation, rigid rotation, symmetry number and spin. Calculated vibrations are r²SCAN+rVV10's harmonic ones, of the whole molecule and of the surface's light atoms that it engages. A small imaginary one counts as real, and any under 50 cm⁻¹ is raised to that. Estimated vibrations come from a rule of ours, which turns a gas's rigid motions into soft vibrations and is fitted to calculated ones, so their prefactors are only typical ones. On 919 calculated states, most of them outside that fit, it misses the free energy's thermal part by 12% on average (about 13-fold in a rate at 280 °C), and by far more with bulky ligands, so it's shifted to match a like calculated state where there is one. Every site is taken to cover 0.2 nm², to match the calculated one, to ignore its neighbours and to trap each molecule that strikes it while it's empty. Desorption follows from that by detailed balance. “At once” marks a constant over kT/h, about 10¹³ s⁻¹, where this theory fails and no spread is given. A reaction's rate is how fast an unreacted site is converted for good, if that were its only reaction. A product can fall back until its by-product leaves, or until a further step uses it up, which is assumed to take a second. Only the time that a site spends unreacted is counted, so a rate can exceed that step's. The rate includes the wait for a molecule, so it can't exceed the collisions, and methods that all reach that limit may still differ on the barrier. Tunnelling, other conformers and a weakly bound molecule's free gliding are left out, so the spread isn't the whole error. These are single steps on an ideal face, and not rates of growth.", "celsius": [250, 400, 550], "pressures_Pa": {"precursor": 10}}, "surfaces": {"Cl-terminated Si": {"is": "Si(100)-(2×1), with one Cl on each dimer atom", "slab's_band_edges_from_the_vacuum_eV": {"r²SCAN+rVV10": {"highest_filled": -6.22, "lowest_empty": -4.71}, "HSE06-D3(BJ)": {"highest_filled": -6.55, "lowest_empty": -4.6}}}, "SiO₂": {"is": "amorphous SiO₂ with 4.1 OH per nm²", "note": "This is one patch of 1.5 nm² of one glass, whose sites differ from each other and from other patches'. It has strained small rings, and hollows about 5 Å deep.", "slab's_band_edges_from_the_vacuum_eV": {"r²SCAN+rVV10": {"highest_filled": -8.15, "lowest_empty": -1.93}, "HSE06-D3(BJ)": {"highest_filled": -9.09, "lowest_empty": -1.75}}}}, "precursor_on_the_clean_surfaces": {"Cl-terminated Si": {"cell": "1.18 nm², 80 atoms before the gas, 2×2 k-points and 510 eV", "whole_molecule": {"held_by": "no bond or hydrogen bond, going by distances", "shortest_distances_Å": {"its Sn to the face's Cl": 3.75}, "binding_energy_eV": {"r²SCAN+rVV10": -0.33, "rev-vdW-DF2": -0.29, "optB88-vdW": -0.44, "HSE06-D3(BJ)": -0.41, "ωB97M-V": -0.37, "spread": "0.15 eV (45%)"}, "vibrations": "calculated", "desorption": {"log10_rate_constant_per_second": {"r²SCAN+rVV10": ["at once", "at once", "at once"], "rev-vdW-DF2": ["at once", "at once", "at once"], "optB88-vdW": [12.9, "at once", "at once"], "HSE06-D3(BJ)": ["at once", "at once", "at once"], "ωB97M-V": ["at once", "at once", "at once"]}}}, "fastest_reaction_by_r²SCAN+rVV10_at_400_C": {"equation": "SnCl₄ → SnCl₃* + Cl*, opening one of the face's Si–Si bonds", "doubts": ["Its top is the highest structure on the lowest way through all that DFT's search calculated, and may be no true saddle.", "Some of these results are doubtful; see the notes after them."], "sort": "scission of its Sn–Cl bond", "lengths_at_its_top_Å": {"Sn–Cl, parting": 3.71, "Si–Si, parting": 3.71, "Sn–Si, forming": 4.64, "Cl–Si, forming": 2.13}, "barrier_eV": {"r²SCAN+rVV10": 2.04, "rev-vdW-DF2": 1.77, "optB88-vdW": 1.74, "HSE06-D3(BJ)": 2.14, "spread": "0.40 eV (20%)"}, "top_eV": {"r²SCAN+rVV10": 1.71, "rev-vdW-DF2": 1.48, "optB88-vdW": 1.3, "HSE06-D3(BJ)": 1.73, "spread": "0.43 eV (25%)"}, "reaction_energy_eV": {"r²SCAN+rVV10": 1.15, "rev-vdW-DF2": 1.06, "optB88-vdW": 0.89, "HSE06-D3(BJ)": 0.99, "spread": "0.26 eV (23%)"}, "vibrations": "calculated and estimated", "log10_prefactor_per_second_at_400_C": 12.7, "notes_on_the_results": {"doubts": ["An approximate top stands in for its transition state, so its rate is rough. By r²SCAN+rVV10 at 400 °C its product mostly falls back, so its rate rests on the assumed further step, and would be higher if that is quicker."]}}, "log10_rate_of_the_fastest_reaction_per_site_per_second": {"r²SCAN+rVV10": [-24.7, -22.0, -20.2], "rev-vdW-DF2": [-23.8, -21.3, -19.7], "optB88-vdW": [-22.2, -20.0, -18.6], "HSE06-D3(BJ)": [-23.1, -20.8, -19.3], "spread": [2.5, 2.0, 1.6]}}, "SiO₂": {"cell": "1.45 nm², 101 atoms before the gas, 1×1 k-points and 540 eV", "whole_molecule": {"held_by": "1 hydrogen bond between its Cl and the face's H", "shortest_distances_Å": {"its Cl to the face's H": 2.41}, "bader_charge_of_the_bound_molecule_e": 0.02, "binding_energy_eV": {"r²SCAN+rVV10": -0.7, "rev-vdW-DF2": -0.6, "optB88-vdW": -0.87, "HSE06-D3(BJ)": -0.83, "ωB97M-V": -0.75, "spread": "0.27 eV (39%)"}, "vibrations": "calculated", "desorption": {"log10_prefactor_per_second_at_400_C": 15.9, "log10_rate_constant_per_second": {"r²SCAN+rVV10": [10.5, 11.8, 12.5], "rev-vdW-DF2": [11.5, 12.5, 13.1], "optB88-vdW": [8.9, 10.5, 11.5], "HSE06-D3(BJ)": [9.3, 10.8, 11.7], "ωB97M-V": [10.1, 11.5, 12.2], "spread": [2.6, 2.0, 1.6]}}}, "fastest_reaction_by_r²SCAN+rVV10_at_400_C": {"equation": "O–H* + SnCl₄ → O–SnCl₃* + HCl", "sort": "exchange of its Cl with the face's O–H", "lengths_at_its_top_Å": {"O–H, parting": 1.21, "H–Cl, forming": 1.56, "Sn–O, forming": 1.98}, "barrier_eV": {"r²SCAN+rVV10": 0.72, "rev-vdW-DF2": 0.76, "optB88-vdW": 0.89, "HSE06-D3(BJ)": 0.88, "ωB97M-V": 0.91, "spread": "0.19 eV (26%)"}, "top_eV": {"r²SCAN+rVV10": 0.02, "rev-vdW-DF2": 0.15, "optB88-vdW": 0.02, "HSE06-D3(BJ)": 0.05, "ωB97M-V": 0.17, "spread": "0.15 eV"}, "reaction_energy_with_the_by_product_in_the_gas_eV": {"r²SCAN+rVV10": 0.31, "rev-vdW-DF2": 0.33, "optB88-vdW": 0.17, "HSE06-D3(BJ)": 0.22, "ωB97M-V": 0.25, "spread": "0.16 eV (52%)"}, "the_same_with_the_product_settled_to_a_lower_form_which_the_rates_do_not_use_eV": {"r²SCAN+rVV10": 0.16, "rev-vdW-DF2": 0.34, "optB88-vdW": 0.2, "HSE06-D3(BJ)": 0.22, "ωB97M-V": 0.13, "spread": "0.21 eV (131%)"}, "desorption_barrier_of_the_by_product_eV": {"r²SCAN+rVV10": 0.36, "rev-vdW-DF2": 0.28, "optB88-vdW": 0.3, "HSE06-D3(BJ)": 0.31, "ωB97M-V": 0.28, "spread": "0.08 eV (22%)"}, "vibrations": "calculated", "log10_prefactor_per_second_at_400_C": 11.8, "notes_on_the_results": {"doubts": ["A path with a saddle 0.21 eV lower was passed over, for its poorer product or its other stages."]}}, "log10_rate_of_the_fastest_reaction_per_site_per_second": {"r²SCAN+rVV10": [-0.1, -0.2, -0.2], "rev-vdW-DF2": [-1.4, -1.1, -1.0], "optB88-vdW": [-0.1, -0.2, -0.1], "HSE06-D3(BJ)": [-0.4, -0.4, -0.3], "ωB97M-V": [-1.5, -1.3, -1.1], "spread": [1.4, 1.1, 1.0]}}}, "comparison": {"about": "These are calculated steps on ideal slabs, and no forecast of whether or where a film grows, even where the methods agree. A rule that we built on such steps called 22 of 50 published cases of selective deposition rightly (44%), where always saying “no selectivity” gets 25. What follows comes from the same states as the rates above. The precursor's uptake is how often an empty site gains it for at least a second. Where the bound molecule stays that long, every collision is assumed to count, less any that a calculated saddle before that state turns back. Otherwise it's the collisions times the chance of its likeliest reaction that leaves its central atom there. It has a range where a product can fall back or carry that atom off, or where the whole molecule, if it ignored its neighbours, would fill most sites but leaves within a second, as the further step that uses that state up takes a second or no time. Where r²SCAN+rVV10 has a by-product leave within that second, its calculated exit is the further step, and gives no range.", "log10_of_the_precursor's_uptake_on_Cl-terminated Si_over_that_on_SiO₂": {"r²SCAN+rVV10": ["-24.5 to -16.5", "-21.8 to -12.6", "-20.1 to -10.1"], "rev-vdW-DF2": ["-22.5 to -13.1", "-20.2 to -9.9", "-18.7 to -7.9"], "optB88-vdW": ["-22.1 to -12.6", "-19.9 to -9.6", "-18.5 to -7.6"], "HSE06-D3(BJ)": ["-22.7 to -16.4", "-20.4 to -12.5", "-18.9 to -10.0"], "spread": [3.9, 3.0, 2.5]}, "at_400_C": "By r²SCAN+rVV10, on Cl-terminated Si the precursor is taken up by reacting (SnCl₄ → SnCl₃* + Cl*, opening one of the face's Si–Si bonds), at under 10^-10 s⁻¹. On Cl-terminated Si the top is approximate, so the rate is rough. On SiO₂ the precursor is taken up by reacting (O–H* + SnCl₄ → O–SnCl₃* + HCl), at about 10^0 s⁻¹. On SiO₂ that reaction may have an easier way than the one that is given, so the rate may be too low. Its calculated uptake is at least tenfold faster on SiO₂ by all 4 methods."}, "run_times": {"about": "Measured hours of all the calculations that this pair draws on, most of which other records share. A card is a GPU.", "programs": ["dft", "dft", "PET-MAD-S 1.6.0", "simple-dftd3 1.7"], "r²SCAN+rVV10": {"core_hours": 283.96}, "rev-vdW-DF2": {"core_hours": 7.55}, "optB88-vdW": {"core_hours": 9.97}, "HSE06-D3(BJ)": {"core_hours": 27.07, "card_hours": 0.01}, "ωB97M-V": {"core_hours": 50.93, "card_hours": 0.02}, "searches, and other runs": {"core_hours": 44.27, "card_hours": 0.06}}}